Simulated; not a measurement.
{"series": "Permittivity and gap: a (hkl) superlattice of perovskite SrTiO₃ and BaTiO₃, with 1 and 3 planes of cations in turn, stress-free", "what_changes": "the layers' plane", "about": "These values are gathered from the members' own records, and the series may have further members that aren't given here. A pair of members is compared in the methods that have both. The methods disagree on it if two put it in opposite orders, each by more than any stated margin, and it's otherwise too close to tell if one is within that margin. Signs are counted likewise. A percentage is null where the mean size is within the margin. Agreement between methods doesn't show that they're right.", "quantities": [{"quantity": "1000 over the static permittivity normal to the layers", "methods_and_checks": ["DFT in VASP at 0 K, in small ordered cells, from structures that the learned potential PET-MAD proposed. Each functional has its own relaxations. A ferroelectric cell's permittivity is that of one frozen domain. So a dopant or strain that makes it more polar can lower it here, and yet raise it at room temperature, by bringing the Curie point nearer. No such permittivity has a check against measurements. Of the checks against measurements that bear on such cells, r²SCAN+rVV10 passed 2 and missed 2, as the members' records say. None was of a superlattice. Undoped SrTiO₃ is slightly ferroelectric here in r²SCAN+rVV10 and PBEsol, but not in the LDA, so a change that undoes this can raise its permittivity. The real crystal isn't polar even when cold, because of its ions' quantum motion, which is left out here."], "members": [{"member": "(001)", "note": "By formal charges, its ions' shifts give a polarisation in µC/cm² of 21.3 in r²SCAN+rVV10, 21.2 in PBEsol and 15.6 in the LDA. Its own record lists a doubt.", "r²SCAN+rVV10": 17.0, "PBEsol": 14.4, "LDA": 7.2}, {"member": "(110)", "note": "By formal charges, its ions' shifts give a polarisation in µC/cm² of 21.3 in r²SCAN+rVV10, 21.2 in PBEsol and 15.5 in the LDA. Its own record lists a doubt.", "r²SCAN+rVV10": 13.8, "PBEsol": 12.1, "LDA": 7.1}, {"member": "(111)", "note": "By formal charges, its ions' shifts give a polarisation in µC/cm² of 21 in r²SCAN+rVV10, 20.9 in PBEsol and 15.1 in the LDA. Its own record lists a doubt.", "r²SCAN+rVV10": 24.9, "PBEsol": 21.8, "LDA": 11.8}], "agreement": {"margin": 0.4, "all methods": {"on_each_member's_sign": {"agree": 3, "disagree": 0}, "on_each_pair's_order": {"agree": 2, "disagree": 0, "too_close_to_tell": 1}}, "PBEsol against r²SCAN+rVV10": {"on_each_member's_sign": {"agree": 3, "disagree": 0}, "on_each_pair's_order": {"agree": 3, "disagree": 0}, "mean_difference": -2.47, "mean_absolute_difference_as_percent_of_the_mean_size": 13.3, "mean_absolute_difference_in_changes_between_members_as_percent_of_their_mean_size": 12.6}, "LDA against r²SCAN+rVV10": {"on_each_member's_sign": {"agree": 3, "disagree": 0}, "on_each_pair's_order": {"agree": 2, "disagree": 0, "too_close_to_tell": 1}, "mean_difference": -9.87, "mean_absolute_difference_as_percent_of_the_mean_size": 53.1, "mean_absolute_difference_in_changes_between_members_as_percent_of_their_mean_size": 57.7}}}, {"quantity": "1000 over the mean static permittivity", "methods_and_checks": ["DFT in VASP at 0 K, in small ordered cells, from structures that the learned potential PET-MAD proposed. Each functional has its own relaxations. A ferroelectric cell's permittivity is that of one frozen domain. So a dopant or strain that makes it more polar can lower it here, and yet raise it at room temperature, by bringing the Curie point nearer. No such permittivity has a check against measurements. Of the checks against measurements that bear on such cells, r²SCAN+rVV10 passed 2 and missed 2, as the members' records say. None was of a superlattice. Undoped SrTiO₃ is slightly ferroelectric here in r²SCAN+rVV10 and PBEsol, but not in the LDA, so a change that undoes this can raise its permittivity. The real crystal isn't polar even when cold, because of its ions' quantum motion, which is left out here."], "members": [{"member": "(001)", "note": "By formal charges, its ions' shifts give a polarisation in µC/cm² of 21.3 in r²SCAN+rVV10, 21.2 in PBEsol and 15.6 in the LDA. Its own record lists a doubt.", "r²SCAN+rVV10": 14.7, "PBEsol": 13.2, "LDA": 7.2}, {"member": "(110)", "note": "By formal charges, its ions' shifts give a polarisation in µC/cm² of 21.3 in r²SCAN+rVV10, 21.2 in PBEsol and 15.5 in the LDA. Its own record lists a doubt.", "r²SCAN+rVV10": 14.2, "PBEsol": 12.7, "LDA": 6.7}, {"member": "(111)", "note": "By formal charges, its ions' shifts give a polarisation in µC/cm² of 21 in r²SCAN+rVV10, 20.9 in PBEsol and 15.1 in the LDA. Its own record lists a doubt.", "r²SCAN+rVV10": 14.0, "PBEsol": 12.4, "LDA": 6.4}], "agreement": {"margin": 0.3, "all methods": {"on_each_member's_sign": {"agree": 3, "disagree": 0}, "on_each_pair's_order": {"agree": 2, "disagree": 0, "too_close_to_tell": 1}}, "PBEsol against r²SCAN+rVV10": {"on_each_member's_sign": {"agree": 3, "disagree": 0}, "on_each_pair's_order": {"agree": 2, "disagree": 0, "too_close_to_tell": 1}, "mean_difference": -1.53, "mean_absolute_difference_as_percent_of_the_mean_size": 10.7, "mean_absolute_difference_in_changes_between_members_as_percent_of_their_mean_size": 14.3}, "LDA against r²SCAN+rVV10": {"on_each_member's_sign": {"agree": 3, "disagree": 0}, "on_each_pair's_order": {"agree": 2, "disagree": 0, "too_close_to_tell": 1}, "mean_difference": -7.53, "mean_absolute_difference_as_percent_of_the_mean_size": 52.7, "mean_absolute_difference_in_changes_between_members_as_percent_of_their_mean_size": 14.3}}}, {"quantity": "the permittivity between fields of ±1 MV/cm normal to the layers", "methods_and_checks": ["DFT in VASP at 0 K, in small ordered cells, from structures that the learned potential PET-MAD proposed. Each functional has its own relaxations. Of the checks against measurements that bear on such cells, r²SCAN+rVV10 passed none and missed 1, as the members' records say. None was of a superlattice."], "members": [{"member": "(001)", "note": "The field switches it in PBEsol and the LDA. Its own record lists a doubt.", "r²SCAN+rVV10": 73.3, "PBEsol": 285.0, "LDA": 252.0}, {"member": "(110)", "note": "The field switches it in the LDA. Its own record lists a doubt.", "r²SCAN+rVV10": 80.7, "PBEsol": 99.7, "LDA": 331.0}, {"member": "(111)", "note": "The field switches it in the LDA. Its own record lists a doubt.", "r²SCAN+rVV10": 40.4, "PBEsol": 46.9, "LDA": 347.0}], "agreement": {"margin": 2.4, "all methods": {"on_each_member's_sign": {"agree": 3, "disagree": 0}, "on_each_pair's_order": {"agree": 0, "disagree": 3}}, "PBEsol against r²SCAN+rVV10": {"on_each_member's_sign": {"agree": 3, "disagree": 0}, "on_each_pair's_order": {"agree": 2, "disagree": 1}, "mean_difference": 79.1, "mean_absolute_difference_as_percent_of_the_mean_size": 122.0, "mean_absolute_difference_in_changes_between_members_as_percent_of_their_mean_size": 509.2}, "LDA against r²SCAN+rVV10": {"on_each_member's_sign": {"agree": 3, "disagree": 0}, "on_each_pair's_order": {"agree": 1, "disagree": 2}, "mean_difference": 245.0, "mean_absolute_difference_as_percent_of_the_mean_size": 378.4, "mean_absolute_difference_in_changes_between_members_as_percent_of_their_mean_size": 317.4}}}, {"quantity": "the gap, in eV", "methods_and_checks": ["DFT in VASP at 0 K, in small ordered cells, from structures that the learned potential PET-MAD proposed. Each functional has its own relaxations, but for the hybrids and any G₀W₀, which are on the r²SCAN+rVV10 structures. Of the checks against measurements that bear on such cells, HSE06 passed 1 and missed none, as the members' records say. None was of a superlattice."], "members": [{"member": "(001)", "note": "Its own record lists a doubt.", "r²SCAN+rVV10": 2.6, "PBEsol": 2.2, "LDA": 2.02, "HSE06": 3.71, "dielectric-dependent hybrid": 3.68}, {"member": "(110)", "note": "Its own record lists a doubt.", "r²SCAN+rVV10": 2.61, "PBEsol": 2.19, "LDA": 2.01, "HSE06": 3.72, "dielectric-dependent hybrid": 3.7}, {"member": "(111)", "note": "Its own record lists a doubt.", "r²SCAN+rVV10": 2.63, "PBEsol": 2.21, "LDA": 2.02, "HSE06": 3.74, "dielectric-dependent hybrid": 3.71}], "agreement": {"margin": 0.02, "all methods": {"on_each_member's_sign": {"agree": 3, "disagree": 0}, "on_each_pair's_order": {"agree": 0, "disagree": 0, "too_close_to_tell": 3}}, "PBEsol against r²SCAN+rVV10": {"on_each_member's_sign": {"agree": 3, "disagree": 0}, "on_each_pair's_order": {"agree": 0, "disagree": 0, "too_close_to_tell": 3}, "mean_difference": -0.413, "mean_absolute_difference_as_percent_of_the_mean_size": 15.8, "mean_absolute_difference_in_changes_between_members_as_percent_of_their_mean_size": null}, "LDA against r²SCAN+rVV10": {"on_each_member's_sign": {"agree": 3, "disagree": 0}, "on_each_pair's_order": {"agree": 0, "disagree": 0, "too_close_to_tell": 3}, "mean_difference": -0.597, "mean_absolute_difference_as_percent_of_the_mean_size": 22.8, "mean_absolute_difference_in_changes_between_members_as_percent_of_their_mean_size": null}, "HSE06 against r²SCAN+rVV10": {"on_each_member's_sign": {"agree": 3, "disagree": 0}, "on_each_pair's_order": {"agree": 1, "disagree": 0, "too_close_to_tell": 2}, "mean_difference": 1.11, "mean_absolute_difference_as_percent_of_the_mean_size": 42.5, "mean_absolute_difference_in_changes_between_members_as_percent_of_their_mean_size": null}, "dielectric-dependent hybrid against r²SCAN+rVV10": {"on_each_member's_sign": {"agree": 3, "disagree": 0}, "on_each_pair's_order": {"agree": 1, "disagree": 0, "too_close_to_tell": 2}, "mean_difference": 1.08, "mean_absolute_difference_as_percent_of_the_mean_size": 41.5, "mean_absolute_difference_in_changes_between_members_as_percent_of_their_mean_size": null}}}]}